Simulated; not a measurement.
{"formula": "Rb3CaAs2O6", "space_group": "P-3m1", "property": "Bader charges", "method": {"name": "r²SCAN, with Bader's analysis of the density", "program": "our DFT code", "known_error": "In our tests on over 100 crystals, our DFT code's and VASP's mean charges of an element differed by 0.01 e in the median, and by about 0.3 e at most, in perchlorates, where our DFT code's match a calculation with all the electrons."}, "notes": ["A Bader charge is not an oxidation state: in a salt it's usually smaller, and in an alloy it also counts how the atoms share the space.", "Our own script averages the atoms' charges, and gives any maximum of the density on a bond between two like atoms of a non-metal or metalloid to those atoms.", "Electrons between the atoms, as in an electride, count as an atom's unless the density has a maximum there.", "The remaining notes are on the crystal's structure and ground state.", "Without a U, r²SCAN can turn an insulating oxide or halide with moments into a metal.", "r²SCAN can give a metal moments that are too large, or that the real one lacks, and can choose the wrong order."], "caution": "The crystal's structure or ground state is in some doubt; see the notes after the results.", "values": {"mean_charges_e": {"Rb": 0.84, "Ca": 1.64, "As": 1.78, "O": -1.29}, "mean_basin_volumes_Å3": {"Rb": 25.7, "Ca": 11.9, "As": 21.2, "O": 16.6}}, "structure": {"cell": {"a": 6.04, "c": 7.312}, "sites": [["Rb", "1a", 0, 0, 0], ["Rb", "2d", "1/3", "2/3", 0.3282], ["Ca", "1b", 0, 0, 0.5], ["As", "2d", "1/3", "2/3", 0.7835], ["O", "6i", 0.1814, 0.8186, 0.6898]], "relaxed_in": "r²SCAN", "starting_structure": "a calculated one from the Alexandria database"}, "ground_state": {"method": "r²SCAN", "program": "our DFT code", "energy_above_hull_meV_per_atom": 64, "magnetic_order": "ferromagnetic", "kind_of_order_is_decided_in_this_method": false}, "notes_on_the_results": {"notes": ["The remaining notes are on the crystal's structure and ground state.", "The magnetic order is undecided, since a rougher run with opposed spins, which are slight within the atomic spheres, ended near or below parallel spins and wasn't followed up.", "The ground state's Fermi level lies about 0.4 eV below a gap of about 3.6 eV, with 1 hole between them for every 12 atoms."]}, "run_times": {"this_property": ["Our DFT code, r²SCAN single point with Bader charges (12 atoms, 448 k-points, spin-polarised): 21 s on 16 vCPUs (AMD EPYC)."]}}